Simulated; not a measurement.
{"formula": "MoSi2", "space_group": "P6_222", "property": "shifts of the vibrations at Γ with pressure", "method": {"name": "harmonic modes at Γ, from force constants by perturbation theory in r²SCAN, in cells with 1% less and more volume, with the shape and atoms relaxed", "program": "The DFT code, with our own scripts for the modes and their slopes", "known_error": "In our tests on 14 insulators without moments, half of 62 measured slopes, all under 10 cm⁻¹ per GPa, were met within 0.4, and nine in ten within 1.1."}, "notes": ["A Grüneisen parameter is −d ln ν/d ln V, and a slope is that times the frequency over the bulk modulus, both at zero pressure and 0 K.", "Polar modes are taken at their transverse frequencies.", "In our tests, two codes' Grüneisen parameters differed by up to 0.15 for lines above 170 cm⁻¹, and mostly by up to 0.4 for those from 90 to 150, and none under 90 was compared.", "The remaining notes are on the crystal's structure and ground state.", "A real form can lie above another if it is made at high pressure or temperature. DFT can also misrank two forms, as r²SCAN puts rutile above anatase, and hcp Co above bcc.", "In an intermetallic compound, boride, carbide or silicide of a transition metal, the gap in r²SCAN can be too wide as well as too narrow."], "structure": {"cell": {"a": 4.584, "c": 6.576}, "sites": [["Mo", "3c", 0.5, 0, 0], ["Si", "6i", 0.1639, 0.3278, 0]], "relaxed_in": "r²SCAN", "starting_structure": "a calculated one from the Materials Project"}, "values": {"highest_mode_slope_cm-1_per_GPa": 2.8, "highest_mode_gruneisen_parameter": 1.48, "least_gruneisen_parameter_of_modes_from_50_cm-1": 0.44, "modes": [{"frequency_cm-1": 199, "symmetry": "B2", "allowed_in": "neither Raman nor infrared", "gruneisen_parameter": 0.44, "slope_cm-1_per_GPa": 0.4, "kinetic_energy_and_motion": "Si 62%, Mo 38%"}, {"frequency_cm-1": 218, "symmetry": "E1", "allowed_in": "Raman and infrared", "gruneisen_parameter": 1.15, "slope_cm-1_per_GPa": 1.1, "kinetic_energy_and_motion": "Mo 70%, Si 30%"}, {"frequency_cm-1": 222, "symmetry": "B1", "allowed_in": "neither Raman nor infrared", "gruneisen_parameter": 1.72, "slope_cm-1_per_GPa": 1.7, "kinetic_energy_and_motion": "Mo 83%, Si 17%"}, {"frequency_cm-1": 237, "symmetry": "E1", "allowed_in": "Raman and infrared", "gruneisen_parameter": 1.88, "slope_cm-1_per_GPa": 2.0, "kinetic_energy_and_motion": "Si 80%, Mo 20%"}, {"frequency_cm-1": 264, "symmetry": "A2", "allowed_in": "infrared", "gruneisen_parameter": 1.75, "slope_cm-1_per_GPa": 2.1, "kinetic_energy_and_motion": "Si 76%, Mo 24%"}, {"frequency_cm-1": 270, "symmetry": "E2", "allowed_in": "Raman", "gruneisen_parameter": 1.72, "slope_cm-1_per_GPa": 2.1, "kinetic_energy_and_motion": "Mo 85%, Si 15%"}, {"frequency_cm-1": 283, "symmetry": "E1", "allowed_in": "Raman and infrared", "gruneisen_parameter": 2.06, "slope_cm-1_per_GPa": 2.6, "kinetic_energy_and_motion": "Si 74%, Mo 26%; stretches Mo–Si"}, {"frequency_cm-1": 290, "symmetry": "B2", "allowed_in": "neither Raman nor infrared", "gruneisen_parameter": 2.12, "slope_cm-1_per_GPa": 2.8, "kinetic_energy_and_motion": "Mo 62%, Si 38%; stretches Mo–Si"}, {"frequency_cm-1": 290, "symmetry": "B1", "allowed_in": "neither Raman nor infrared", "gruneisen_parameter": 2.21, "slope_cm-1_per_GPa": 2.9, "kinetic_energy_and_motion": "Si 86%; stretches Mo–Si"}, {"frequency_cm-1": 341, "symmetry": "E2", "allowed_in": "Raman", "gruneisen_parameter": 1.94, "slope_cm-1_per_GPa": 3.0, "kinetic_energy_and_motion": "Si 88%"}, {"frequency_cm-1": 359, "symmetry": "E1", "allowed_in": "Raman and infrared", "gruneisen_parameter": 1.81, "slope_cm-1_per_GPa": 2.9, "kinetic_energy_and_motion": "Si 79%, Mo 21%; stretches Mo–Si"}, {"frequency_cm-1": 372, "symmetry": "A2", "allowed_in": "infrared", "gruneisen_parameter": 1.98, "slope_cm-1_per_GPa": 3.3, "kinetic_energy_and_motion": "Si 87%; stretches Mo–Si"}, {"frequency_cm-1": 380, "symmetry": "B1", "allowed_in": "neither Raman nor infrared", "gruneisen_parameter": 1.72, "slope_cm-1_per_GPa": 3.0, "kinetic_energy_and_motion": "Si 97%; stretches Si–Si and Mo–Si"}, {"frequency_cm-1": 397, "symmetry": "A1", "allowed_in": "Raman", "gruneisen_parameter": 1.63, "slope_cm-1_per_GPa": 2.9, "kinetic_energy_and_motion": "Si 100%; stretches Si–Si and Mo–Si"}, {"frequency_cm-1": 398, "symmetry": "E2", "allowed_in": "Raman", "gruneisen_parameter": 1.7, "slope_cm-1_per_GPa": 3.0, "kinetic_energy_and_motion": "Si 98%; stretches Si–Si and Mo–Si"}, {"frequency_cm-1": 419, "symmetry": "E2", "allowed_in": "Raman", "gruneisen_parameter": 1.48, "slope_cm-1_per_GPa": 2.8, "kinetic_energy_and_motion": "Si 98%; stretches Si–Si and Mo–Si"}], "bulk_modulus_GPa": 221, "percent_change_of_axes_for_1_percent_of_volume": {"a": 0.36, "c": 0.29}}, "measured": ["Measured on MoSi2 (tetragonal, I4/mmm): bulk modulus 191.8 GPa (about 95% dense, 5.991 g/cc).", "Measured on MoSi2 (tetragonal, I4/mmm): bulk modulus 188.7 GPa (298 K, sample density 5.966 g/cm3, about 95% dense)."], "ground_state": {"method": "r²SCAN", "program": "dft", "energy_above_hull_meV_per_atom": 30, "magnetic_order": "none"}, "notes_on_the_results": {"notes": ["A separate calculation of its harmonic spectrum, by frozen waves, found no imaginary mode at its own wavevectors.", "The remaining notes are on the crystal's structure and ground state.", "The crystal lies 30 meV per atom above another structure of this formula, a measured one (COD 1010282) in space group I4/mmm."]}, "run_times": {"this_property": ["r²SCAN relaxation in a fixed cell, 5 runs (9 atoms, 384 k-points): from 11 s (1 step) to 16 s (3 steps) on 4 vCPUs (AMD EPYC), summing to 66 s.", "r²SCAN DFPT Γ-point phonons with their ground state, 3 runs (9 atoms, 384 k-points): 18 to 27 s each on 16 vCPUs, summing to 67 s.", "Together these used 22 vCPU-minutes."]}}